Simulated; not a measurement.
{"formula": "Ni3Zn2Ga2", "space_group": "R-3m", "property": "relaxed structure and formation energy", "method": {"name": "r²SCAN", "program": "dft", "known_error": "On alloys and other crystals with few anions or none in our tests, it missed measured formation enthalpies by 0.05 eV per atom and volumes by 1.5% on average. Its competing phases and elements may have used any of our builds. Put on one zero, their energies agreed within 0.13 meV per atom in nine of ten, but about one magnetic run in fifty ended in another state."}, "notes": ["A learned potential took the relaxation's first steps, and DFT finished it. No distortion of lower symmetry was looked for, except any that an order of spins or orbitals brings, so the crystal may be unstable against one.", "The hull is built from a list of measured and predicted phases of these elements, in the same method. Most of those were relaxed by a learned potential and then loosely by DFT, which in a few left the potential's cell as it was.", "In our tests the cohesive energies of 22 transition metals missed by 0.4 eV per atom on average, and a compound carries its elements' errors in proportion.", "The states at the Fermi level are averaged over about 0.1 eV.", "A label such as Ni1 counts that element's sites, in the structure's order.", "The formation energy is relative to ferromagnetic fcc Ni, hcp Zn and α-Ga.", "Our list of phases has no other structure of this formula, so none was compared."], "structure": {"cell": {"a": 4.012, "c": 19.304}, "sites": [["Ni", "3a", 0, 0, 0], ["Ni", "6c", 0, 0, 0.2603], ["Zn", "6c", 0, 0, 0.1324], ["Ga", "6c", 0, 0, 0.3873]], "relaxed_in": "r²SCAN", "before_relaxation": {"source": "a calculated one from the Alexandria database", "space_group": "R-3m", "cell": {"a": 4.073, "c": 19.543}, "sites": [["Ni", "3a", 0, 0, 0], ["Ni", "6c", 0, 0, 0.2601], ["Zn", "6c", 0, 0, 0.1324], ["Ga", "6c", 0, 0, 0.3875]]}}, "values": {"formation_energy_eV_per_atom": -0.316, "energy_above_hull_meV_per_atom": 27, "cohesive_energy_eV_per_atom": 3.54, "band_gap_eV": 0.0, "states_at_fermi_level_per_eV_per_atom": 0.28, "unenhanced_sommerfeld_coefficient_mJ_per_K2_per_mol_of_atoms": 0.66, "density_g_per_cm3": 8.26, "volume_Å3_per_atom": 12.82, "magnetic_order": "none", "dimensions_of_bonding": 3, "is_polar": false, "nearest_neighbours_Å": {"Ni–Ga": 2.35, "Ni–Zn": 2.47}, "neighbours": {"Ni1": "6 Ga at 2.54 Å, 2 Zn at 2.56 Å and 6 Ni at 2.71 Å", "Ni2": "4 Ga (3 at 2.35 and 1 at 2.45 Å), 4 Zn (1 at 2.47 and 3 at 2.58 Å) and 3 Ni at 2.71 Å", "Zn": "5 Ni (1 at 2.47, 1 at 2.56 and 3 at 2.58 Å), 3 Zn at 2.67 Å and 3 Ga at 2.77 Å", "Ga": "7 Ni (3 at 2.35, 1 at 2.45 and 3 at 2.54 Å) and 3 Zn at 2.77 Å"}, "shortest_distances_of_other_pairs_Å": {"Ga–Ga": 3.12}, "lowest_mixture_of_other_formulas": [{"formula": "Ni3ZnGa3", "space_group": "Ia-3d", "share_of_atoms": 0.611, "formation_energy_eV_per_atom": -0.393, "structure_is_from": "the Materials Project"}, {"formula": "Ni6Zn5Ga", "space_group": "P2/m", "share_of_atoms": 0.285, "formation_energy_eV_per_atom": -0.286, "structure_is_from": "Alexandria"}, {"formula": "Ni16Zn53", "space_group": "Cmce", "share_of_atoms": 0.104, "formation_energy_eV_per_atom": -0.201, "structure_is_from": "the Materials Project"}], "energy_above_that_mixture_meV_per_atom": 27}, "notes_on_the_results": {"notes": ["The relaxed crystal is itself among the listed phases, one from Alexandria.", "No lower state came from starting with parallel spins."]}, "run_times": {"relaxation_and_ground_state": ["The learned potential PET-OMat, first guess at the structure, which DFT may not use (7 atoms): 9 s on 4 vCPUs (AMD EPYC).", "r²SCAN single point, 5 runs (7 atoms): from 8 s (108 k-points, spin-polarised) to 16 s (1,323 k-points) on 4 vCPUs (AMD EPYC), summing to 58 s.", "r²SCAN relaxation (7 atoms, 500 k-points, 6 steps): 21 s on 4 vCPUs (AMD EPYC).", "r²SCAN relaxation (7 atoms, 1,323 k-points, 4 steps): 8 s on 16 vCPUs (AMD EPYC).", "r²SCAN single point with band energies (7 atoms, 500 k-points, bands at 264 k-points): 15 s on 4 vCPUs (AMD EPYC).", "Together these used 9.0 vCPU-minutes."]}}